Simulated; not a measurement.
{"formula": "Na5IBr4", "space_group": "I4/mmm", "property": "band gap", "method": {"name": "HSE06, without phonons or spin–orbit coupling, but for the values that name the coupling", "program": "dft"}, "notes": ["The change that spin–orbit coupling makes to the gap is from HSE06 made self-consistent with it.", "Coordinates of k are in the reciprocal axes of the conventional cell."], "values": {"band_gap_eV": 4.96, "gap_type": "indirect, but nearly direct", "valence_top_at": "zone-boundary point k = (0.5, 0, 0.5)", "conduction_bottom_at": "Γ", "least_direct_gap_eV": 4.99, "least_direct_gap_at": "Γ", "band_gap_with_spin_orbit_eV": 4.66, "gap_type_with_spin_orbit": "direct, or nearly so", "least_direct_gap_with_spin_orbit_eV": 4.66}, "structure": {"cell": {"a": 4.261, "c": 29.975}, "sites": [["Na", "2a", 0, 0, 0], ["Na", "4e", 0, 0, 0.2006], ["Na", "4e", 0, 0, 0.395], ["I", "2b", 0, 0, 0.5], ["Br", "4e", 0, 0, 0.1026], ["Br", "4e", 0, 0, 0.2984]], "relaxed_in": "r²SCAN+rVV10", "starting_structure": "a calculated one from the Alexandria database"}, "ground_state": {"method": "r²SCAN+rVV10", "program": "dft", "energy_above_hull_meV_per_atom": 14, "band_gap_eV": 4.55, "band_gap_with_spin_orbit_eV": 4.26, "magnetic_order": "none"}, "notes_on_the_results": {"notes": ["The remaining notes are on the crystal's structure and ground state.", "Another structure of this formula, one from Alexandria in space group C2/m, lies 5 meV per atom below the crystal."], "on_the_method": {"known_error": "In our tests on ten ionic halides to which it gave 4 to 6 eV, HSE06 was 1.1 to 2.6 eV narrower than the measured band gap."}}, "run_times": {"this_property": ["HSE06 single point with band energies, 2 runs (10 atoms, 25 k-points): 10 s (bands at 1 k-point) and 12 s (bands at 2 k-points) on 16 vCPUs (Intel Xeon).", "HSE06+SOC single point with band energies (10 atoms, 25 k-points, bands at 1 k-point): 80 s on 16 vCPUs (Intel Xeon).", "Together these used 27 vCPU-minutes."]}}